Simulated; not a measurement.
{"formula": "Zn2TeSe", "space_group": "P3m1", "property": "spin–orbit splittings at the band edges", "method": {"name": "r²SCAN with spin–orbit coupling", "program": "dft", "known_error": "In our tests on 11 semiconductors with no atom heavier than tellurium, r²SCAN's split-off energies were typically 5% under the measured ones (in Carrier and Wei, arXiv:cond-mat/0403409), while its gaps are usually too narrow, and its spin splittings have had only one test against measurement (Sakano et al., arXiv:1205.3005)."}, "notes": ["The bands, and so the gap, were made self-consistent with spin–orbit coupling, with no atom moved.", "The remaining notes are on the crystal's structure and ground state.", "Without spin–orbit coupling, a narrow gap in r²SCAN+rVV10 of a compound of Sb, Te, Hg or Tl can be too wide as well as too narrow.", "With spin–orbit coupling a gap in r²SCAN+rVV10 is usually too narrow, so it needn't be nearer the real one than the gap without."], "caution": "Some of these results are doubtful; see the notes after them.", "structure": {"cell": {"a": 4.139, "c": 6.809}, "sites": [["Zn", "1a", 0, 0, 0], ["Zn", "1b", "1/3", "2/3", 0.4679], ["Te", "1a", 0, 0, 0.613], ["Se", "1b", "1/3", "2/3", 0.1092]], "relaxed_in": "r²SCAN+rVV10", "starting_structure": "a calculated one from the Alexandria database"}, "values": {"r²SCAN_gap_without_the_coupling_eV": 1.03, "r²SCAN_gap_with_the_coupling_eV": 0.77, "valence_top_at": "Γ", "conduction_bottom_at": "Γ", "valence_spin_splitting_meV": 0, "valence_spin_splitting_coefficient_α_eV_Å": "under 0.05", "conduction_spin_splitting_meV": 0, "conduction_spin_splitting_coefficient_α_eV_Å": 0.09}, "measured": ["Measured on ZnSe0.5Te0.5 (alloy, F-43m): band gap 2.12 eV.", "Measured on ZnSe0.5Te0.5 (alloy, F-43m): band gap 2.3 eV."], "ground_state": {"method": "r²SCAN+rVV10", "program": "dft", "energy_above_hull_meV_per_atom": 36, "magnetic_order": "none"}, "notes_on_the_results": {"notes": ["Without the coupling, the valence edge at Γ has three levels within 503 meV. With it, the second pair of levels there lies 338 meV lower than the first, and the third 985 meV lower. The closest fit to one threefold level has a split-off energy of 690 meV. That doesn't count as a value, since levels so far apart may be unrelated, and fit by chance.", "Without the coupling, the conduction edge isn't a threefold level that lies clear of the other bands, so it gets no split-off energy.", "Spins at the valence edge: the band's two branches lie within 1 meV of each other. Near Γ they have no splitting that is linear in k, or one with a coefficient under 0.05 eV Å.", "Spins at the conduction edge: the band's two branches lie within 1 meV of each other. Near Γ they part by 2αk, with a linear coefficient α of 0.09 eV Å across [0 0 1] and next to nothing along it. The spins circle round the point at right angles to k, in Rashba's pattern. Their component along any one axis makes up at most 50% of their squared length, with each direction of k weighted by its splitting squared. By the same measure, Rashba's pattern makes up 100%.", "The remaining notes are on the crystal's structure and ground state.", "Another structure of this formula, one from Alexandria in space group I-42d, lies 22 meV per atom below the crystal."]}, "run_times": {"this_property": ["r²SCAN single point, 2 runs (4 atoms): 5 s (144 k-points) and 7 s (450 k-points) on 4 vCPUs (AMD EPYC).", "r²SCAN single point with band energies, 2 runs (4 atoms, 144 k-points): 5 s (bands at 4 k-points) and 9 s (bands at 82 k-points) on 4 vCPUs (AMD EPYC).", "r²SCAN+SOC single point with band energies (4 atoms, 144 k-points, with a search for the band edges over many further k-points): 6 s on 16 vCPUs (AMD EPYC).", "Together these used 3.3 vCPU-minutes."]}}